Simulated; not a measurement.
{"formula": "Na3Cr3GeO8", "space_group": "R-3m", "property": "band gap", "method": {"name": "HSE06, without phonons or spin–orbit coupling", "program": "dft", "known_error": "In our tests on 44 magnetic insulators of 3d metals, HSE06 missed the measured gap, mostly an edge of absorption, by 0.7 eV on average, and was usually too wide."}, "notes": ["Whether the gap is direct is judged in the zone of the magnetic cell, which is twice as large as the crystal's primitive cell and folds its bands.", "Excitations within a partly filled d shell can absorb light far below this gap.", "The remaining notes are on the crystal's structure and ground state.", "r²SCAN+U can choose the wrong magnetic order, or give one to a crystal that really has none."], "caution": "The crystal's structure or ground state is in some doubt; see the notes after the results.", "values": {"band_gap_eV": 4.74, "gap_type": "indirect", "least_direct_gap_eV": 4.91, "sizes_of_the_largest_moments_within_atomic_spheres_μB": {"Cr": 2.47}}, "structure": {"cell": {"a": 5.883, "c": 16.205}, "sites": [["Na", "9d", 0.5, 0, 0.5], ["Cr", "9e", 0.5, 0, 0], ["Ge", "3a", 0, 0, 0], ["O", "6c", 0, 0, 0.2681], ["O", "18h", 0.159, 0.841, 0.0628]], "relaxed_in": "r²SCAN+U (U = 1 eV on Cr)", "starting_structure": "a calculated one from the Alexandria database"}, "ground_state": {"method": "r²SCAN+U", "program": "dft", "energy_above_hull_meV_per_atom": 0, "band_gap_eV": 3.39, "magnetic_order": "antiferromagnetic", "kind_of_order_is_decided_in_this_method": false}, "notes_on_the_results": {"notes": ["The remaining notes are on the crystal's structure and ground state.", "The magnetic order is undecided, since the lowest states are too close to rank with confidence.", "In rougher runs, whose k-points may differ, another magnetic order lies only 0.6 meV per Cr above the one that is given, and has a gap in r²SCAN+U that is about 0.3 eV narrower.", "A non-collinear magnetic order, of which none was calculated, is likely to be lower.", "In its magnetic order, a distortion shifts atoms by up to 0.02 Å, which is averaged out in the structure that is given."]}, "run_times": {"this_property": ["HSE06 single point with band energies (30 atoms, 18 k-points, bands at 7 k-points, spin-polarised): 86 s on 16 vCPUs (AMD EPYC)."]}}